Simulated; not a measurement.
{"formula": "Ba2Sr5Mg", "space_group": "Pbam", "property": "electric field gradients and quadrupole couplings", "method": {"name": "r²SCAN", "program": "dft", "known_error": "In our tests on 74 crystals, none a known magnet or with a U, 83 quadrupole couplings lay typically 10% from the measured ones, but small ones can be far off, and in four salts with nearly degenerate d orbitals Fe's Mössbauer splittings were mostly 1.6 to 3 times too large."}, "caution": "Some of these results are doubtful; see the notes after them.", "values": {"sites": null}, "structure": {"cell": {"a": 10.482, "b": 18.816, "c": 4.418}, "sites": [["Ba", "4g", 0.2076, 0.3856, 0], ["Sr", "2b", 0, 0, 0.5], ["Sr", "4g", 0.1975, 0.6148, 0], ["Sr", "4h", 0.006, 0.2243, 0.5], ["Mg", "2d", 0, 0.5, 0.5]], "relaxed_in": "r²SCAN", "starting_structure": "a calculated one from the Alexandria database"}, "ground_state": {"method": "r²SCAN", "program": "dft", "energy_above_hull_meV_per_atom": 25, "magnetic_order": "ferrimagnetic"}, "notes_on_the_results": {"notes": ["The run for the nuclei lost most of the crystal's weak moments, so its values aren't those of the magnetic state.", "The gradients are for atoms at rest. Vzz is the tensor's principal value of largest size, in 10²¹ V/m², and η its asymmetry. C_Q is the size of eQVzz/h, for ²⁵Mg, which has spin 5/2 and Q = +199 mb (Stone, IAEA, INDC(NDS)-0833, 2021). A site's number counts its element's sites in the structure's order. None is given as a value, since a gradient at Mg didn't settle.", "The gradient at Mg didn't settle, since its Vzz of about −0.14 changes by 0.41 on a coarser mesh of k-points.", "Vzz at other sites: Ba −4.25, Sr1 +1.33, Sr2 −1.44, Sr3 −1.05 (with η = 0.86, so of unsure sign). Vzz at Ba and Sr is unsure, since it changes much with the k-points.", "At another element's site that isn't called unsure, a coarser mesh of k-points may change the gradient by up to a quarter, or by 0.04 × 10²¹ V/m² where it is small.", "The remaining notes are on the crystal's structure and ground state.", "DFT often gives a metal weak moments that the real one lacks, so this one's may not be real."]}, "run_times": {"this_property": ["r²SCAN single point with electric field gradients, 2 runs (16 atoms, spin-polarised): 10 min (240 k-points) and 17 min (108 k-points) on 16 vCPUs (AMD EPYC)."]}}